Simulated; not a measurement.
{"formula": "Mg2Zn", "space_group": "Pnma", "property": "plasma frequency and Fermi velocity", "method": {"name": "r²SCAN", "program": "The DFT code and BoltzTraP2 26.3.1", "known_error": "In our tests on 28 metals, its plasma frequencies missed the measured ones by 13% in the median and were mostly too high, most of all in the magnets Fe and FeSn, at 1.7 and 2.6 times the measured."}, "notes": ["BoltzTraP2 interpolated the bands from 2672 irreducible k-points. The sums over the Fermi surface are at 300 K, without spin–orbit coupling. The plasma frequency is Drude's, unscreened. All electrons are taken to have one mean free path λ, which isn't calculated. Correlations that make electrons heavier are left out."], "values": {"plasma_frequency_eV": 6.59, "rms_fermi_velocity_1e5_m_per_s": 9.44, "resistivity_times_mean_free_path_1e-16_ohm_m2": 11.3, "lowest_plasma_frequency_eV": 6.47, "highest_plasma_frequency_eV": 6.75, "resistivity_times_mean_free_path_along_best_axis_1e-16_ohm_m2": 11.2, "resistivity_times_mean_free_path_along_worst_axis_1e-16_ohm_m2": 11.6}, "structure": {"cell": {"a": 5.917, "b": 4.526, "c": 8.555}, "sites": [["Mg", "4c", 0.0456, 0.25, 0.209], ["Mg", "4c", 0.1777, 0.25, 0.5575], ["Zn", "4c", 0.2097, 0.25, 0.8805]], "relaxed_in": "r²SCAN", "starting_structure": "a calculated one from the Alexandria database"}, "ground_state": {"method": "r²SCAN", "program": "dft", "energy_above_hull_meV_per_atom": 25, "magnetic_order": "none"}, "notes_on_the_results": {"notes": ["The plasma frequency is 6.75 eV along a, 6.55 along c and 6.47 along b, with a root mean square of 6.59. On their own k-mesh, these sums have 0.36 states per eV and atom at the Fermi level.", "The resistivity times λ is 11.2 × 10⁻¹⁶ Ω m² along a, 11.3 along c and 11.6 along b, with a harmonic mean of 11.3.", "The remaining notes are on the crystal's structure and ground state.", "Another structure of this formula, one from Alexandria in space group Ibam, lies 19 meV per atom below the crystal."]}, "run_times": {"this_property": ["r²SCAN single point with band energies, 11 runs (12 atoms, 210 k-points): from 4 s (bands at 69 k-points) to 31 s (bands at 890 k-points) on 16 vCPUs, summing to 3.3 min.", "BoltzTraP2, band interpolation and Boltzmann transport, 5 runs (12 atoms): from 14 s (9 bands, 69 irreducible k-points) to 71 s (10 bands, 2,672 irreducible k-points) on 4 vCPUs (AMD EPYC), summing to 2.6 min.", "Together these used 64 vCPU-minutes."]}}